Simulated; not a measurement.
{"formula": "CsS2AtO8", "space_group": "C2/m", "property": "spin–orbit splittings at the band edges", "method": {"name": "r²SCAN with spin–orbit coupling", "program": "dft", "known_error": "In our tests on 11 semiconductors with no atom heavier than tellurium, r²SCAN's split-off energies were typically 5% under the measured ones (in Carrier and Wei, arXiv:cond-mat/0403409), while its gaps are usually too narrow, and its spin splittings have had only one test against measurement (Sakano et al., arXiv:1205.3005)."}, "notes": ["The bands, and so the gap, were made self-consistent with spin–orbit coupling, with no atom moved.", "The crystal has an inversion, which with time reversal keeps every level twofold, so no band's spins are split.", "Coordinates of k are in the reciprocal axes of the conventional cell.", "The remaining notes are on the crystal's structure and ground state.", "Nearly all the compounds of At from which the hull is built are copies of like elements' compounds, so a missing competing phase is likelier than usual.", "Spin–orbit coupling, left out unless a result names it, is strong in At. In our r²SCAN tests it raised four astatides' formation energies by 0.2 eV per At atom, lowered KAtF₄'s by as much, and narrowed the astatides' gaps by up to 0.9 eV.", "The gap in r²SCAN is typically 20 to 30% too narrow, by our tests."], "values": {"r²SCAN_gap_without_the_coupling_eV": 3.03, "r²SCAN_gap_with_the_coupling_eV": 3.01, "valence_top_at": "near k = (0, 0.58, 0)", "conduction_bottom_at": "zone-boundary point k = (0, 0, 0.5)", "valence_spin_splitting_meV": 0, "valence_spin_splitting_coefficient_α_eV_Å": 0, "conduction_spin_splitting_meV": 0, "conduction_spin_splitting_coefficient_α_eV_Å": 0}, "structure": {"cell": {"a": 10.021, "b": 5.338, "c": 9.313, "beta": 113.29}, "sites": [["Cs", "2a", 0, 0, 0], ["S", "4i", 0.4048, 0, 0.2595], ["At", "2c", 0, 0, 0.5], ["O", "4i", 0.2903, 0, 0.3161], ["O", "4i", 0.3622, 0, 0.0919], ["O", "8j", 0.0066, 0.2749, 0.3251]], "relaxed_in": "r²SCAN", "starting_structure": "a guess, made by putting other elements into another crystal's structure, with its cell estimated from like compounds, by learned potentials and a fit to DFT's volumes"}, "ground_state": {"method": "r²SCAN", "program": "dft", "energy_above_hull_meV_per_atom": 0, "magnetic_order": "none"}, "notes_on_the_results": {"notes": ["Without the coupling, neither edge is a threefold level that lies clear of the other bands, so no split-off energy is given."]}, "run_times": {"this_property": ["r²SCAN+SOC single point with band energies (12 atoms, 60 k-points, with a search for the band edges over many further k-points): 4.6 min on 16 vCPUs (Intel Xeon)."]}}